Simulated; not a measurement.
{"series": "on hydroxylated hexagonal La₂O₃(0001), with 10.0 OH per nm²: a precursor of Al binds at O–H and loses Me as CH₄", "what_changes": "the rest of the precursor", "about": "These values are gathered from the members' own records, and the series may have further members that aren't given here. A pair of members is compared in the methods that have both. The methods disagree on it if two put it in opposite orders, each by more than any stated margin, and it's otherwise too close to tell if one is within that margin. Signs are counted likewise. A percentage is null where the mean size is within the margin. Agreement between methods doesn't show that they're right.", "quantities": [{"quantity": "the barrier from the lowest earlier minimum on the surface to the saddle, in eV", "methods_and_checks": ["Plane-wave PAW DFT on slabs in the DFT code, with no zero-point terms. A learned potential proposed the structures, r²SCAN+rVV10 converged them, and any other method is a single point on those. This sort of step missed our check against measurements. Against 4 measured apparent activation energies, of silanes with silica's OH and of water with Al–CH₃, with zero-point terms added, r²SCAN+rVV10 was off by 0.27 eV on average (31% of their mean size), and too low in 2. On the same structures the error was 0.26 eV (30%) in HSE06-D3(BJ), 0.28 eV (33%) in rev-vdW-DF2, 0.48 eV (56%) in RPBE. Of 5 differences over 0.3 eV between those cases, r²SCAN+rVV10 had the right sign in 3, and was off by 0.45 eV (55%) on average. One reference was measured in supercritical CO₂, and one is our slope through two measured rates. No barrier of a metal precursor, or on a nitride, was checked. As a rough test of energies, one molecule's ligand exchanges in r²SCAN+rVV10 released this share of a whole cycle's measured heat, which includes the film's condensation: 72% for Al₂O₃. RPBE has no dispersion term, so can put a state that dispersion binds, as it does a large adsorbed molecule, far too high. The methods' agreement is therefore also counted without it."], "members": [{"member": "AlMe₂(OiPr) monomer", "note": "Its own record lists a doubt.", "r²SCAN+rVV10": 0.83, "HSE06-D3(BJ)": 0.89, "rev-vdW-DF2": 0.81, "RPBE": 0.79, "ωB97M-V": 0.93}, {"member": "AlMe₂Cl monomer", "note": "Its own record lists a doubt.", "r²SCAN+rVV10": 0.91, "HSE06-D3(BJ)": 0.94, "rev-vdW-DF2": 0.91, "RPBE": 1.09, "ωB97M-V": 1.03}], "agreement": {"margin": 0.03, "all methods but RPBE": {"on_each_member's_sign": {"agree": 2, "disagree": 0}, "on_each_pair's_order": {"agree": 1, "disagree": 0}}, "all methods": {"on_each_member's_sign": {"agree": 2, "disagree": 0}, "on_each_pair's_order": {"agree": 1, "disagree": 0}}, "HSE06-D3(BJ) against r²SCAN+rVV10": {"on_each_member's_sign": {"agree": 2, "disagree": 0}, "on_each_pair's_order": {"agree": 1, "disagree": 0}, "mean_difference": 0.045, "mean_absolute_difference_as_percent_of_the_mean_size": 5.2, "mean_absolute_difference_in_changes_between_members_as_percent_of_their_mean_size": 37.5}, "rev-vdW-DF2 against r²SCAN+rVV10": {"on_each_member's_sign": {"agree": 2, "disagree": 0}, "on_each_pair's_order": {"agree": 1, "disagree": 0}, "mean_difference": -0.01, "mean_absolute_difference_as_percent_of_the_mean_size": 1.1, "mean_absolute_difference_in_changes_between_members_as_percent_of_their_mean_size": 25.0}, "ωB97M-V against r²SCAN+rVV10": {"on_each_member's_sign": {"agree": 2, "disagree": 0}, "on_each_pair's_order": {"agree": 1, "disagree": 0}, "mean_difference": 0.11, "mean_absolute_difference_as_percent_of_the_mean_size": 12.6, "mean_absolute_difference_in_changes_between_members_as_percent_of_their_mean_size": 25.0}, "RPBE against r²SCAN+rVV10": {"on_each_member's_sign": {"agree": 2, "disagree": 0}, "on_each_pair's_order": {"agree": 1, "disagree": 0}, "mean_difference": 0.07, "mean_absolute_difference_as_percent_of_the_mean_size": 12.6, "mean_absolute_difference_in_changes_between_members_as_percent_of_their_mean_size": 275.0}}}, {"quantity": "the largest rise on the whole way from the reactants to the products, any desorption included, in eV", "methods_and_checks": ["Plane-wave PAW DFT on slabs in the DFT code, with no zero-point terms. A learned potential proposed the structures, r²SCAN+rVV10 converged them, and any other method is a single point on those. This sort of step missed our check against measurements. Against 4 measured apparent activation energies, of silanes with silica's OH and of water with Al–CH₃, with zero-point terms added, r²SCAN+rVV10 was off by 0.27 eV on average (31% of their mean size), and too low in 2. On the same structures the error was 0.26 eV (30%) in HSE06-D3(BJ), 0.28 eV (33%) in rev-vdW-DF2, 0.48 eV (56%) in RPBE. Of 5 differences over 0.3 eV between those cases, r²SCAN+rVV10 had the right sign in 3, and was off by 0.45 eV (55%) on average. One reference was measured in supercritical CO₂, and one is our slope through two measured rates. No barrier of a metal precursor, or on a nitride, was checked. As a rough test of energies, one molecule's ligand exchanges in r²SCAN+rVV10 released this share of a whole cycle's measured heat, which includes the film's condensation: 72% for Al₂O₃. RPBE has no dispersion term, so can put a state that dispersion binds, as it does a large adsorbed molecule, far too high. The methods' agreement is therefore also counted without it."], "members": [{"member": "AlMe₂(OiPr) monomer", "note": "Its own record lists a doubt.", "r²SCAN+rVV10": 0.83, "HSE06-D3(BJ)": 0.89, "rev-vdW-DF2": 0.81, "RPBE": 0.79, "ωB97M-V": 0.93}, {"member": "AlMe₂Cl monomer", "note": "Its own record lists a doubt.", "r²SCAN+rVV10": 0.91, "HSE06-D3(BJ)": 0.94, "rev-vdW-DF2": 0.91, "RPBE": 1.09, "ωB97M-V": 1.03}], "agreement": {"margin": 0.03, "all methods but RPBE": {"on_each_member's_sign": {"agree": 2, "disagree": 0}, "on_each_pair's_order": {"agree": 1, "disagree": 0}}, "all methods": {"on_each_member's_sign": {"agree": 2, "disagree": 0}, "on_each_pair's_order": {"agree": 1, "disagree": 0}}, "HSE06-D3(BJ) against r²SCAN+rVV10": {"on_each_member's_sign": {"agree": 2, "disagree": 0}, "on_each_pair's_order": {"agree": 1, "disagree": 0}, "mean_difference": 0.045, "mean_absolute_difference_as_percent_of_the_mean_size": 5.2, "mean_absolute_difference_in_changes_between_members_as_percent_of_their_mean_size": 37.5}, "rev-vdW-DF2 against r²SCAN+rVV10": {"on_each_member's_sign": {"agree": 2, "disagree": 0}, "on_each_pair's_order": {"agree": 1, "disagree": 0}, "mean_difference": -0.01, "mean_absolute_difference_as_percent_of_the_mean_size": 1.1, "mean_absolute_difference_in_changes_between_members_as_percent_of_their_mean_size": 25.0}, "ωB97M-V against r²SCAN+rVV10": {"on_each_member's_sign": {"agree": 2, "disagree": 0}, "on_each_pair's_order": {"agree": 1, "disagree": 0}, "mean_difference": 0.11, "mean_absolute_difference_as_percent_of_the_mean_size": 12.6, "mean_absolute_difference_in_changes_between_members_as_percent_of_their_mean_size": 25.0}, "RPBE against r²SCAN+rVV10": {"on_each_member's_sign": {"agree": 2, "disagree": 0}, "on_each_pair's_order": {"agree": 1, "disagree": 0}, "mean_difference": 0.07, "mean_absolute_difference_as_percent_of_the_mean_size": 12.6, "mean_absolute_difference_in_changes_between_members_as_percent_of_their_mean_size": 275.0}}}, {"quantity": "the saddle's energy from the gas, in eV", "methods_and_checks": ["Plane-wave PAW DFT on slabs in the DFT code, with no zero-point terms. A learned potential proposed the structures, r²SCAN+rVV10 converged them, and any other method is a single point on those. This sort of step missed our check against measurements. Against 4 measured apparent activation energies, of silanes with silica's OH and of water with Al–CH₃, with zero-point terms added, r²SCAN+rVV10 was off by 0.27 eV on average (31% of their mean size), and too low in 2. On the same structures the error was 0.26 eV (30%) in HSE06-D3(BJ), 0.28 eV (33%) in rev-vdW-DF2, 0.48 eV (56%) in RPBE. Of 5 differences over 0.3 eV between those cases, r²SCAN+rVV10 had the right sign in 3, and was off by 0.45 eV (55%) on average. One reference was measured in supercritical CO₂, and one is our slope through two measured rates. No barrier of a metal precursor, or on a nitride, was checked. As a rough test of energies, one molecule's ligand exchanges in r²SCAN+rVV10 released this share of a whole cycle's measured heat, which includes the film's condensation: 72% for Al₂O₃. RPBE has no dispersion term, so can put a state that dispersion binds, as it does a large adsorbed molecule, far too high. The methods' agreement is therefore also counted without it."], "members": [{"member": "AlMe₂(OiPr) monomer", "note": "Its own record lists a doubt.", "r²SCAN+rVV10": -2.13, "HSE06-D3(BJ)": -2.24, "rev-vdW-DF2": -1.74, "RPBE": -0.26, "ωB97M-V": -2.02}, {"member": "AlMe₂Cl monomer", "note": "Its own record lists a doubt.", "r²SCAN+rVV10": -1.91, "HSE06-D3(BJ)": -2.08, "rev-vdW-DF2": -1.6, "RPBE": -0.46, "ωB97M-V": -1.76}], "agreement": {"margin": 0.03, "all methods but RPBE": {"on_each_member's_sign": {"agree": 2, "disagree": 0}, "on_each_pair's_order": {"agree": 1, "disagree": 0}}, "all methods": {"on_each_member's_sign": {"agree": 2, "disagree": 0}, "on_each_pair's_order": {"agree": 0, "disagree": 1}}, "HSE06-D3(BJ) against r²SCAN+rVV10": {"on_each_member's_sign": {"agree": 2, "disagree": 0}, "on_each_pair's_order": {"agree": 1, "disagree": 0}, "mean_difference": -0.14, "mean_absolute_difference_as_percent_of_the_mean_size": 6.9, "mean_absolute_difference_in_changes_between_members_as_percent_of_their_mean_size": 27.3}, "rev-vdW-DF2 against r²SCAN+rVV10": {"on_each_member's_sign": {"agree": 2, "disagree": 0}, "on_each_pair's_order": {"agree": 1, "disagree": 0}, "mean_difference": 0.35, "mean_absolute_difference_as_percent_of_the_mean_size": 17.3, "mean_absolute_difference_in_changes_between_members_as_percent_of_their_mean_size": 36.4}, "ωB97M-V against r²SCAN+rVV10": {"on_each_member's_sign": {"agree": 2, "disagree": 0}, "on_each_pair's_order": {"agree": 1, "disagree": 0}, "mean_difference": 0.13, "mean_absolute_difference_as_percent_of_the_mean_size": 6.4, "mean_absolute_difference_in_changes_between_members_as_percent_of_their_mean_size": 18.2}, "RPBE against r²SCAN+rVV10": {"on_each_member's_sign": {"agree": 2, "disagree": 0}, "on_each_pair's_order": {"agree": 0, "disagree": 1}, "mean_difference": 1.66, "mean_absolute_difference_as_percent_of_the_mean_size": 82.2, "mean_absolute_difference_in_changes_between_members_as_percent_of_their_mean_size": 190.9}}}, {"quantity": "the adsorption energy, in eV", "methods_and_checks": ["Plane-wave PAW DFT on slabs in the DFT code, with no zero-point terms. A learned potential proposed the structures, r²SCAN+rVV10 converged them, and any other method is a single point on those. This sort of step missed our check against measurements. Against 4 measured apparent activation energies, of silanes with silica's OH and of water with Al–CH₃, with zero-point terms added, r²SCAN+rVV10 was off by 0.27 eV on average (31% of their mean size), and too low in 2. On the same structures the error was 0.26 eV (30%) in HSE06-D3(BJ), 0.28 eV (33%) in rev-vdW-DF2, 0.48 eV (56%) in RPBE. Of 5 differences over 0.3 eV between those cases, r²SCAN+rVV10 had the right sign in 3, and was off by 0.45 eV (55%) on average. One reference was measured in supercritical CO₂, and one is our slope through two measured rates. No barrier of a metal precursor, or on a nitride, was checked. As a rough test of energies, one molecule's ligand exchanges in r²SCAN+rVV10 released this share of a whole cycle's measured heat, which includes the film's condensation: 72% for Al₂O₃. RPBE has no dispersion term, so can put a state that dispersion binds, as it does a large adsorbed molecule, far too high. The methods' agreement is therefore also counted without it."], "members": [{"member": "AlMe₂(OiPr) monomer", "note": "Its own record lists a doubt.", "r²SCAN+rVV10": -2.96, "HSE06-D3(BJ)": -3.14, "rev-vdW-DF2": -2.56, "RPBE": -1.05, "ωB97M-V": -2.95}, {"member": "AlMe₂Cl monomer", "note": "Its own record lists a doubt.", "r²SCAN+rVV10": -2.82, "HSE06-D3(BJ)": -3.02, "rev-vdW-DF2": -2.51, "RPBE": -1.55, "ωB97M-V": -2.8}], "agreement": {"margin": 0.03, "all methods but RPBE": {"on_each_member's_sign": {"agree": 2, "disagree": 0}, "on_each_pair's_order": {"agree": 1, "disagree": 0}}, "all methods": {"on_each_member's_sign": {"agree": 2, "disagree": 0}, "on_each_pair's_order": {"agree": 0, "disagree": 1}}, "HSE06-D3(BJ) against r²SCAN+rVV10": {"on_each_member's_sign": {"agree": 2, "disagree": 0}, "on_each_pair's_order": {"agree": 1, "disagree": 0}, "mean_difference": -0.19, "mean_absolute_difference_as_percent_of_the_mean_size": 6.6, "mean_absolute_difference_in_changes_between_members_as_percent_of_their_mean_size": 14.3}, "rev-vdW-DF2 against r²SCAN+rVV10": {"on_each_member's_sign": {"agree": 2, "disagree": 0}, "on_each_pair's_order": {"agree": 1, "disagree": 0}, "mean_difference": 0.355, "mean_absolute_difference_as_percent_of_the_mean_size": 12.3, "mean_absolute_difference_in_changes_between_members_as_percent_of_their_mean_size": 64.3}, "ωB97M-V against r²SCAN+rVV10": {"on_each_member's_sign": {"agree": 2, "disagree": 0}, "on_each_pair's_order": {"agree": 1, "disagree": 0}, "mean_difference": 0.015, "mean_absolute_difference_as_percent_of_the_mean_size": 0.5, "mean_absolute_difference_in_changes_between_members_as_percent_of_their_mean_size": 7.1}, "RPBE against r²SCAN+rVV10": {"on_each_member's_sign": {"agree": 2, "disagree": 0}, "on_each_pair's_order": {"agree": 0, "disagree": 1}, "mean_difference": 1.59, "mean_absolute_difference_as_percent_of_the_mean_size": 55.0, "mean_absolute_difference_in_changes_between_members_as_percent_of_their_mean_size": 457.1}}}, {"quantity": "the reaction energy, in eV", "methods_and_checks": ["Plane-wave PAW DFT on slabs in the DFT code, with no zero-point terms. A learned potential proposed the structures, r²SCAN+rVV10 converged them, and any other method is a single point on those. This sort of step missed our check against measurements. Against 4 measured apparent activation energies, of silanes with silica's OH and of water with Al–CH₃, with zero-point terms added, r²SCAN+rVV10 was off by 0.27 eV on average (31% of their mean size), and too low in 2. On the same structures the error was 0.26 eV (30%) in HSE06-D3(BJ), 0.28 eV (33%) in rev-vdW-DF2, 0.48 eV (56%) in RPBE. Of 5 differences over 0.3 eV between those cases, r²SCAN+rVV10 had the right sign in 3, and was off by 0.45 eV (55%) on average. One reference was measured in supercritical CO₂, and one is our slope through two measured rates. No barrier of a metal precursor, or on a nitride, was checked. As a rough test of energies, one molecule's ligand exchanges in r²SCAN+rVV10 released this share of a whole cycle's measured heat, which includes the film's condensation: 72% for Al₂O₃. RPBE has no dispersion term, so can put a state that dispersion binds, as it does a large adsorbed molecule, far too high. The methods' agreement is therefore also counted without it."], "members": [{"member": "AlMe₂(OiPr) monomer", "note": "Its own record lists a doubt.", "r²SCAN+rVV10": -3.84, "HSE06-D3(BJ)": -3.95, "rev-vdW-DF2": -3.5, "RPBE": -2.38, "ωB97M-V": -3.8}, {"member": "AlMe₂Cl monomer", "note": "Its own record lists a doubt.", "r²SCAN+rVV10": -3.73, "HSE06-D3(BJ)": -3.84, "rev-vdW-DF2": -3.45, "RPBE": -2.76, "ωB97M-V": -3.68}], "agreement": {"margin": 0.03, "all methods but RPBE": {"on_each_member's_sign": {"agree": 2, "disagree": 0}, "on_each_pair's_order": {"agree": 1, "disagree": 0}}, "all methods": {"on_each_member's_sign": {"agree": 2, "disagree": 0}, "on_each_pair's_order": {"agree": 0, "disagree": 1}}, "HSE06-D3(BJ) against r²SCAN+rVV10": {"on_each_member's_sign": {"agree": 2, "disagree": 0}, "on_each_pair's_order": {"agree": 1, "disagree": 0}, "mean_difference": -0.11, "mean_absolute_difference_as_percent_of_the_mean_size": 2.9, "mean_absolute_difference_in_changes_between_members_as_percent_of_their_mean_size": 0.0}, "rev-vdW-DF2 against r²SCAN+rVV10": {"on_each_member's_sign": {"agree": 2, "disagree": 0}, "on_each_pair's_order": {"agree": 1, "disagree": 0}, "mean_difference": 0.31, "mean_absolute_difference_as_percent_of_the_mean_size": 8.2, "mean_absolute_difference_in_changes_between_members_as_percent_of_their_mean_size": 54.5}, "ωB97M-V against r²SCAN+rVV10": {"on_each_member's_sign": {"agree": 2, "disagree": 0}, "on_each_pair's_order": {"agree": 1, "disagree": 0}, "mean_difference": 0.045, "mean_absolute_difference_as_percent_of_the_mean_size": 1.2, "mean_absolute_difference_in_changes_between_members_as_percent_of_their_mean_size": 9.1}, "RPBE against r²SCAN+rVV10": {"on_each_member's_sign": {"agree": 2, "disagree": 0}, "on_each_pair's_order": {"agree": 0, "disagree": 1}, "mean_difference": 1.22, "mean_absolute_difference_as_percent_of_the_mean_size": 32.1, "mean_absolute_difference_in_changes_between_members_as_percent_of_their_mean_size": 445.5}}}]}